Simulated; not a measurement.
{"material": "P-31m Ta₂N(11-2-1) on I4/mmm Pt₂Si(101)", "family": "joints between two conductors", "design": {"substrate": "Pt2Si", "film": "Ta2N", "fit": 1}, "method": "One abrupt interface between two stoichiometric slabs in vacuum, at 0 K, with the film strained to the substrate. Indices are on the axes of each space group's standard setting. Each crystal was relaxed beforehand in r²SCAN+rVV10 in VASP. The learned potential PET-MAD ranked its faces and endings, and with D3 chose the arrangement, and but for magnetic metals and some other magnets set the film's thinning and inner displacements and each slab's far face, which DFT holds as they are. r²SCAN+rVV10 in our DFT code (PAW, 480 eV, dipole correction) relaxed up to 6 Å on each side of the interface, and the same atoms of each slab alone, for up to three pairs of endings. The values are those of the pair with the highest work of separation less the cost of its two cuts, which is the potential's less what the bare slabs gain in DFT.", "check_against_measurements": {"summary": "The works were compared with published values for 30 pairs. The 6 pairs of solid elements, whose values rest on estimated surface energies, were 0.27 J/m² off (root mean square), but the 24 of a metal on a carbide, nitride or boride, mostly measured as liquid drops and then raised by 28% (the median by which the solid metals' calculated surface energies exceed their liquids' measured surface tensions), were 1.3 J/m² too high on average, and their differences hardly beat predicting none (1.15 against 1.26 J/m²). The work functions of 41 faces, nearly all of elements, were 0.31 eV off, and 0.11 eV too low on average. Works between other compounds, and the distance, are unchecked. About a fifth of the library was added after this comparison: most of its magnets, ordered alloys and semimetals, every crystal of over 24 atoms, and those with Pr, Nd or a noble gas.", "properties": {"work of separation": {"bar": "missed, with an error in a change of 1.18 J/m², against a bar of 0.45 and 1.44 for predicting no change", "least_change_taken_as_resolved": "1.45 J/m²"}, "contact potential": {"bar": "missed, with an error in a change of 0.41 eV, against a bar of 0.30 and 0.82 for predicting no change", "least_change_taken_as_resolved": "0.45 eV"}}}, "warnings": ["Nothing tests how far the two crystals would react in time, or whether this interface could be grown. Other faces, endings or oxygen contents can give very different values."], "substrate": {"formula": "Pt2Si", "space_group": "I4/mmm", "lattice_lengths_A": [3.938, 3.938, 5.954], "face": "(101)", "cells_in_the_ending": 1, "outer_planes_before_relaxing": "Pt, Si at 0.8 Å, Pt at 1.6 Å", "on_the_relaxed_bare_face": "each element's outermost atom lies at a depth of 0.0 Å for Pt and 0.5 Å for Si", "bare_work_function_eV": 5.02}, "film": {"formula": "Ta2N", "space_group": "P-31m", "lattice_lengths_A": [5.279, 5.279, 4.923], "face": "(11-2-1)", "cells_in_the_ending": 1, "outer_planes_before_relaxing": "Ta₃N₂, Ta₃ at 0.4 Å, N at 1.3 Å, Ta₃N₂ at 2.4 Å", "on_the_relaxed_bare_face": "each element's outermost atom lies at a depth of 0.0 Å for N and 0.2 Å for Ta", "note": "The lattice lengths are the unstrained crystal's, and the bare levels the strained film's.", "bare_work_function_eV": 4.28}, "fit": "2 cells of Ta₂N(11-2-1) on 7 of Pt₂Si(101), with [1-21-3] along [1-3-1], in 98.4 Å² and 174 atoms; the film is strained by +0.8% and −4.5% in the plane and +1.6% along its normal", "values": {"work_of_separation_J_per_m2": 3.28, "shortest_distance_across_A": 2.6, "contact_potential_eV": -0.73}, "standard_errors": {}, "definitions": {"work_of_separation_J_per_m2": "The energy to part the interface into two relaxed slabs, with the film still strained.", "shortest_distance_across_A": "The shortest distance between an atom of the substrate and one of the film.", "contact_potential_eV": "The film's work function less the substrate's, on the bare faces that join."}, "search": ["the learned potential PET-MAD, with D3's dispersion, relaxed 32 placings of 2 pairs of endings, and has a work of separation of 3.75 J/m² for this one", "Pt₂Si ends, before relaxing and in one cell of its face, in Pt, Si at 0.8 Å, Pt at 1.6 Å", "Ta₂N ends, before relaxing and in one cell of its face, in Ta₃N₂, Ta₃ at 0.4 Å, N at 1.3 Å, Ta₃N₂ at 2.4 Å"], "other_endings": ["in the same DFT with Ta₂N ending in N, Ta₃N₂ at 1.1 Å, Ta₃ at 1.3 Å, N at 2.3 Å, which ranks 0.58 J/m² behind: contact potential −0.84 eV and work of separation 2.71 J/m², with a bare work function of 4.18 eV for Ta₂N and N–Si nearest across (its joined cell's furthest atom, of Si, moved 0.65 Å)"], "bonding": "shortest distance across 2.60 Å (Ta–Pt, the film's atom first); contacts within 1.17 times their covalent radii and 0.7 Å of both atoms' shortest: Ta–Pt 18.3 per nm² at 2.60–3.16 Å, Ta–Si 10.2 per nm² at 2.65–3.19 Å", "structure": {"cell_A": [[5.907, 3.569, 0.0], [-9.845, 10.708, 0.0], [0.0, 0.0, 38.4]], "symbols": "Pt Si Pt Pt Si Pt Pt Si Pt Pt Si Pt Pt Si Pt Pt Si Pt Pt Si Pt Pt Si Pt Pt Si Pt Pt Si Pt Pt Si Pt Pt Si Pt Pt Si Pt Pt Si Pt Pt Si Pt Pt Si Pt Pt Si Pt Pt Si Pt Pt Si Pt Pt Si Pt Pt Si Pt Pt Si Pt Pt Si Pt Pt Si Pt Pt Si Pt Pt Si Pt Pt Si Pt Pt Si Pt N Ta Ta Ta N N Ta Ta Ta N Ta Ta Ta N N Ta Ta Ta N Ta Ta Ta N N Ta Ta Ta N Ta Ta Ta N N Ta Ta Ta N Ta Ta Ta N N Ta Ta Ta N Ta Ta Ta N N Ta Ta Ta N Ta Ta Ta N N Ta Ta Ta N Ta Ta Ta N N Ta Ta Ta N Ta Ta Ta N N Ta Ta Ta N Ta Ta Ta N N Ta Ta Ta", "substrate_atoms": 84, "positions_from_the_learned_potential_A": [[-3.94, 12.29, 7.33], [-1.97, 11.08, 7.81], [-7.88, 9.93, 8.77], [-1.97, 11.13, 10.35], [-7.88, 9.91, 11.18], [-3.94, 12.26, 11.99], [-7.88, 9.78, 13.63], [-3.92, 12.14, 14.42], [-1.97, 10.93, 15.3], [-3.98, 12.18, 16.84], [-5.94, 10.97, 17.73], [-7.99, 9.89, 18.5], [-1.97, 8.72, 7.33], [-0.0, 7.52, 7.81], [-0.0, 9.93, 8.77], [-0.0, 7.56, 10.35], [-0.0, 9.91, 11.18], [-1.97, 8.69, 11.99], [-0.0, 9.78, 13.63], [-1.99, 8.55, 14.45], [-0.0, 7.35, 15.3], [-2.06, 8.52, 16.81], [-3.84, 7.4, 18.41], [-0.03, 9.82, 18.02], [-5.91, 8.72, 7.33], [-3.94, 7.52, 7.81], [-3.94, 9.93, 8.77], [-3.94, 7.56, 10.35], [-3.94, 9.91, 11.18], [-5.91, 8.69, 11.99], [-3.94, 9.78, 13.63], [-5.9, 8.56, 14.45], [-3.98, 7.34, 15.28], [-5.93, 8.69, 16.85], [-1.99, 11.14, 17.84], [-3.91, 9.82, 18.32], [-0.0, 5.16, 7.33], [1.97, 3.95, 7.81], [1.97, 6.36, 8.77], [1.97, 3.99, 10.35], [1.97, 6.34, 11.18], [-0.0, 5.12, 11.99], [1.97, 6.21, 13.63], [0.02, 5.01, 14.44], [1.97, 3.77, 15.24], [0.12, 4.99, 16.84], [-1.9, 3.8, 17.67], [2.09, 6.23, 18.47], [-3.94, 5.16, 7.33], [-1.97, 3.95, 7.81], [-1.97, 6.36, 8.77], [-1.97, 3.99, 10.35], [-1.97, 6.34, 11.18], [-3.94, 5.12, 11.99], [-1.97, 6.21, 13.63], [-3.95, 5.01, 14.44], [-1.94, 3.78, 15.23], [-3.87, 4.97, 16.82], [0.06, 7.44, 17.86], [-1.87, 6.17, 18.25], [1.97, 1.59, 7.33], [-5.91, 11.08, 7.81], [3.94, 2.79, 8.77], [-5.91, 11.13, 10.35], [3.94, 2.77, 11.18], [1.97, 1.55, 11.99], [3.94, 2.64, 13.63], [1.98, 1.44, 14.42], [-5.89, 10.94, 15.21], [2.03, 1.43, 16.81], [-0.07, 0.23, 17.65], [3.94, 2.57, 18.62], [3.94, 5.16, 7.33], [-0.0, 0.38, 7.81], [-0.0, 2.79, 8.77], [-0.0, 0.42, 10.35], [-0.0, 2.77, 11.18], [3.94, 5.12, 11.99], [-0.0, 2.64, 13.63], [3.92, 4.99, 14.42], [0.01, 0.23, 15.23], [3.88, 4.93, 16.82], [2.0, 3.85, 18.0], [0.04, 2.57, 18.17], [1.23, 3.08, 31.07], [-1.92, 8.1, 30.22], [-2.22, 5.16, 30.16], [3.38, 5.73, 30.11], [-0.6, 6.4, 30.29], [-0.28, 9.35, 30.22], [1.02, 7.64, 29.81], [-4.53, 7.01, 29.92], [0.69, 4.65, 29.96], [-3.02, 3.77, 28.85], [-1.12, 3.42, 27.96], [-0.45, 9.36, 27.91], [-0.76, 6.4, 27.91], [-4.73, 7.07, 27.75], [0.53, 4.66, 27.75], [1.85, 2.96, 27.57], [2.14, 5.92, 27.53], [-3.44, 5.34, 27.53], [-1.25, 7.99, 26.54], [0.59, 7.66, 25.55], [0.27, 4.69, 25.56], [-4.98, 7.08, 25.55], [1.89, 5.95, 25.35], [-3.68, 5.35, 25.34], [-2.38, 3.64, 25.19], [-2.04, 6.61, 25.16], [3.2, 4.22, 25.17], [-0.51, 3.31, 24.21], [1.34, 2.98, 23.18], [-3.95, 5.35, 23.18], [1.63, 5.96, 23.14], [-2.32, 6.63, 22.99], [2.96, 4.24, 22.93], [-0.67, 7.89, 22.72], [-1.31, 1.93, 22.85], [-1.01, 4.91, 22.9], [1.18, 7.55, 21.74], [-2.82, 3.65, 20.89], [2.77, 4.31, 20.76], [-2.58, 6.61, 20.82], [-1.48, 1.99, 20.72], [-1.21, 4.88, 20.76], [0.14, 3.29, 20.63], [0.27, 6.21, 20.42], [-5.17, 5.65, 20.43], [-3.7, 8.43, 31.07], [3.0, 2.74, 30.22], [-7.15, 10.51, 30.16], [-1.54, 11.09, 30.11], [-5.53, 11.75, 30.29], [4.64, 4.0, 30.22], [-3.91, 13.0, 29.81], [0.4, 1.65, 29.92], [-4.23, 10.01, 29.96], [-7.94, 9.13, 28.85], [-6.04, 8.77, 27.96], [4.47, 4.01, 27.91], [-5.68, 11.76, 27.91], [0.19, 1.72, 27.75], [-4.39, 10.01, 27.75], [-3.07, 8.31, 27.57], [-2.78, 11.27, 27.53], [-8.37, 10.7, 27.53], [3.68, 2.63, 26.54], [-4.33, 13.01, 25.55], [-4.66, 10.04, 25.56], [-0.06, 1.72, 25.55], [-3.03, 11.31, 25.35], [-8.6, 10.71, 25.35], [-7.3, 9.0, 25.18], [-6.95, 11.97, 25.15], [-1.72, 9.58, 25.17], [-5.44, 8.68, 24.21], [-3.59, 8.35, 23.17], [-8.83, 10.74, 23.18], [-3.26, 11.33, 23.16], [-7.19, 12.02, 22.93], [-1.97, 9.6, 22.92], [-5.54, 13.27, 22.76], [-6.23, 7.28, 22.88], [-5.87, 10.3, 22.87], [-3.69, 12.96, 21.75], [-7.68, 9.05, 20.99], [-2.15, 9.7, 20.69], [-7.37, 12.02, 20.72], [-6.41, 7.37, 20.76], [-6.03, 10.32, 20.75], [-4.81, 8.6, 20.6], [-4.47, 11.58, 20.38], [-0.19, 0.37, 20.41]], "relaxed_positions_A": [[-3.94, 12.29, 7.33], [-1.97, 11.08, 7.81], [-7.88, 9.93, 8.77], [-1.97, 11.13, 10.35], [-7.88, 9.91, 11.18], [-3.94, 12.26, 11.99], [-7.88, 9.78, 13.63], [-3.92, 12.13, 14.43], [-1.98, 10.94, 15.31], [-3.99, 12.17, 16.85], [-5.97, 10.99, 17.76], [-8.02, 9.92, 18.52], [-1.97, 8.72, 7.33], [-0.0, 7.52, 7.81], [-0.0, 9.93, 8.77], [-0.0, 7.56, 10.35], [-0.0, 9.91, 11.18], [-1.97, 8.69, 11.99], [0.0, 9.78, 13.63], [-1.98, 8.55, 14.45], [0.02, 7.36, 15.32], [-2.06, 8.56, 16.8], [-3.81, 7.37, 18.45], [-0.03, 9.84, 18.03], [-5.91, 8.72, 7.33], [-3.94, 7.52, 7.81], [-3.94, 9.93, 8.77], [-3.94, 7.56, 10.35], [-3.94, 9.91, 11.18], [-5.91, 8.69, 11.99], [-3.94, 9.78, 13.63], [-5.91, 8.56, 14.46], [-3.99, 7.37, 15.28], [-5.99, 8.71, 16.85], [-2.03, 11.13, 17.92], [-3.96, 9.78, 18.33], [-0.0, 5.16, 7.33], [1.97, 3.95, 7.81], [1.97, 6.36, 8.77], [1.97, 3.99, 10.35], [1.97, 6.34, 11.18], [0.0, 5.12, 11.99], [1.97, 6.21, 13.63], [0.02, 5.02, 14.46], [1.96, 3.77, 15.21], [0.2, 5.0, 16.88], [-1.85, 3.88, 17.68], [2.17, 6.29, 18.54], [-3.94, 5.16, 7.33], [-1.97, 3.95, 7.81], [-1.97, 6.36, 8.77], [-1.97, 3.99, 10.35], [-1.97, 6.34, 11.18], [-3.94, 5.12, 11.99], [-1.97, 6.21, 13.63], [-3.94, 5.01, 14.45], [-1.93, 3.78, 15.26], [-3.84, 5.03, 16.83], [0.13, 7.48, 17.89], [-1.8, 6.22, 18.27], [1.97, 1.59, 7.33], [-5.91, 11.08, 7.81], [3.94, 2.79, 8.77], [-5.91, 11.13, 10.35], [3.94, 2.77, 11.18], [1.97, 1.55, 11.99], [3.94, 2.64, 13.63], [1.97, 1.44, 14.42], [-5.89, 10.96, 15.21], [2.03, 1.46, 16.8], [-0.11, 0.23, 17.63], [3.93, 2.6, 18.64], [3.94, 5.16, 7.33], [-0.0, 0.38, 7.81], [-0.0, 2.79, 8.77], [-0.0, 0.42, 10.35], [-0.0, 2.77, 11.18], [3.94, 5.12, 11.99], [0.0, 2.64, 13.63], [3.92, 5.0, 14.44], [-0.01, 0.24, 15.23], [3.79, 4.9, 16.85], [1.91, 3.87, 18.37], [-0.01, 2.54, 18.14], [1.25, 3.07, 31.09], [-1.9, 8.09, 30.23], [-2.2, 5.15, 30.18], [3.4, 5.72, 30.13], [-0.58, 6.39, 30.3], [-0.26, 9.34, 30.24], [1.04, 7.63, 29.83], [-4.5, 7.0, 29.94], [0.71, 4.64, 29.98], [-3.0, 3.76, 28.87], [-1.1, 3.41, 27.97], [-0.43, 9.35, 27.93], [-0.74, 6.39, 27.93], [-4.71, 7.06, 27.77], [0.55, 4.65, 27.77], [1.87, 2.95, 27.58], [2.16, 5.91, 27.55], [-3.42, 5.33, 27.55], [-1.23, 7.98, 26.56], [0.61, 7.65, 25.57], [0.29, 4.68, 25.58], [-4.96, 7.07, 25.57], [1.92, 5.95, 25.36], [-3.66, 5.35, 25.36], [-2.36, 3.64, 25.22], [-2.03, 6.63, 25.18], [3.23, 4.22, 25.21], [-0.5, 3.32, 24.24], [1.35, 2.99, 23.22], [-3.95, 5.38, 23.2], [1.64, 5.96, 23.17], [-2.29, 6.67, 23.02], [2.98, 4.24, 23.0], [-0.64, 7.91, 22.78], [-1.29, 1.94, 22.88], [-0.99, 4.92, 22.92], [1.21, 7.57, 21.76], [-2.79, 3.68, 20.94], [2.77, 4.34, 20.84], [-2.56, 6.63, 20.85], [-1.47, 1.99, 20.76], [-1.19, 4.9, 20.76], [0.16, 3.29, 20.64], [0.3, 6.22, 20.45], [-5.15, 5.65, 20.43], [-3.68, 8.42, 31.09], [3.02, 2.74, 30.23], [-7.13, 10.5, 30.18], [-1.52, 11.08, 30.13], [-5.51, 11.74, 30.3], [4.66, 3.99, 30.24], [-3.89, 12.99, 29.83], [0.42, 1.64, 29.94], [-4.21, 10.0, 29.98], [-7.92, 9.12, 28.87], [-6.02, 8.76, 27.97], [4.49, 4.0, 27.93], [-5.66, 11.75, 27.93], [0.21, 1.71, 27.77], [-4.37, 10.0, 27.77], [-3.05, 8.3, 27.58], [-2.76, 11.26, 27.55], [-8.35, 10.69, 27.55], [3.7, 2.62, 26.56], [-4.31, 13.0, 25.57], [-4.64, 10.03, 25.58], [-0.04, 1.71, 25.57], [-3.0, 11.31, 25.36], [-8.58, 10.71, 25.36], [-7.28, 9.01, 25.22], [-6.94, 11.98, 25.17], [-1.69, 9.58, 25.2], [-5.42, 8.68, 24.23], [-3.57, 8.36, 23.22], [-8.83, 10.75, 23.18], [-3.24, 11.33, 23.17], [-7.18, 12.03, 22.96], [-1.95, 9.6, 22.96], [-5.52, 13.27, 22.81], [-6.22, 7.3, 22.89], [-5.86, 10.31, 22.89], [-3.68, 12.96, 21.74], [-7.66, 9.04, 20.98], [-2.15, 9.69, 20.76], [-7.35, 12.03, 20.77], [-6.38, 7.38, 20.78], [-6.03, 10.33, 20.78], [-4.77, 8.62, 20.63], [-4.48, 11.6, 20.39], [-0.18, 0.38, 20.43]], "largest_force_eV_per_A": 0.066}, "run_times": ["structure search with the learned potential PET-MAD and D3 (174 atoms): 336 s on 16 vCPUs (AMD EPYC).", "r²SCAN+rVV10 relaxation of a slab in our DFT code, 5 runs (84 to 174 atoms): 117 to 1,602 s each on 16 vCPUs (AMD EPYC).", "r²SCAN+rVV10 single point of a slab in our DFT code, 5 runs (84 to 174 atoms): 63 to 446 s each on 16 vCPUs (AMD EPYC)."]}